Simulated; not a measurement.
{"formula": "NaIrF6", "space_group": "C2/m", "property": "Mössbauer parameters", "of": {"nucleus": "193Ir"}, "method": {"name": "r²SCAN", "program": "dft", "known_error": "These runs use the DFT code's usual PAW data, as the ground state did."}, "notes": ["The hyperfine field rests on the calculated magnetic order, leaves out its orbital and dipolar parts, which can be as large, and isn't given as a value. It has hardly been tested at this nucleus, and may be several times off.", "Spin–orbit coupling is left out, which can move the gradients at and beside Ir. In our tests it moved some heavy elements' by next to nothing, and Bi's in Bi₂Se₃ by over half.", "The gradients are those of the magnetic state, whose order, uneven filling of the orbitals or slight distortion can give a site a gradient or an asymmetry that the structure's symmetry forbids.", "The gradient at Ir depends on how its open d shell is filled, which spin–orbit coupling, left out here, can change. In our tests on four salts of Fe with nearly degenerate d orbitals, the splittings were mostly 1.6 to 3 times too large.", "The remaining notes are on the crystal's structure and ground state.", "The magnetic orders were compared without spin–orbit coupling, which is strong on Ir, and can change which is lowest.", "r²SCAN can choose the wrong magnetic order, or give one to a crystal that really has none."], "caution": "The crystal's structure or ground state is in some doubt; see the notes after the results.", "structure": {"cell": {"a": 9.503, "b": 5.935, "c": 5.499, "beta": 124.37}, "sites": [["Na", "2a", 0, 0, 0], ["Ir", "2d", 0, 0.5, 0.5], ["F", "4i", 0.2733, 0, 0.4031], ["F", "8j", 0.0602, 0.2725, 0.7802]], "relaxed_in": "r²SCAN", "starting_structure": "a calculated one from the Alexandria database"}, "values": {"sites": {"Ir": {"isomer_shift_mm_per_s": -0.43, "quadrupole_splitting_mm_per_s": 7.17, "Vzz_1e21_V_per_m2": 46.4, "asymmetry": 0.04, "Vzz_axis": "along b", "contact_hyperfine_field_T": null}}}, "ground_state": {"method": "r²SCAN", "program": "dft", "energy_above_hull_meV_per_atom": 5, "magnetic_order": "antiferromagnetic", "kind_of_order_is_decided_in_this_method": false}, "notes_on_the_results": {"notes": ["The parameters are for atoms at rest. Velocities are for the γ ray of 73 keV. The splitting has the sign of eQVzz, for the ground level's tabulated quadrupole moment Q of +751 mb (Stone, IAEA, INDC(NDS)-0833, 2021).", "At Ir the calculation gives a contact hyperfine field of size 85.4 T.", "By Löwdin's projections in the DFT code, Ir's d orbitals hold 6.36 electrons, and dxy + dx²−y² − (dxz + dyz)/2 − dz² is +0.58, with z along the axis of Vzz. These counts move charge from anions to cations, so they compare only between sites with like neighbours, and to about 0.03 electron. A positive imbalance makes Vzz more positive, but uneven p orbitals, which aren't counted, often outweigh it.", "The isomer shift is against Ir metal, from the density at the nucleus by a straight line that is fitted to the measured shifts of 7 sites. So few sites make the known error itself unsure, and five of them are complex ions, which we calculated in salts of our own choice.", "The remaining notes are on the crystal's structure and ground state.", "The crystal's relaxation began in space group Fm-3m with 8 atoms in the primitive cell, and didn't keep that symmetry.", "The crystal lies 5 meV per atom above another structure of this formula, one built by analogy with a form of LiIrF₆, in space group R-3.", "The magnetic order is undecided, since the lowest states are too close to rank with confidence.", "The gap depends on the order: in r²SCAN and on the same k-points, another state, with a net moment of 2.0 μB per formula unit, has a gap that is 0.10 eV narrower.", "The ground state's band edges weren't searched for again with spin–orbit coupling, so its gap with that may be too wide.", "Without a U, the gap in r²SCAN of a compound with moments on an open d shell can be several times too narrow.", "By the formula's charges, its Ir has four 5d electrons, and in an octahedron spin–orbit coupling usually leaves such an ion with no moment (J = 0). So the real crystal may well have no moments on Ir, and no order of them. In our tests K₂OsBr₆ and Ba₂YIrO₆ kept their moments even with the coupling, though both are really non-magnetic (Warzanowski et al., doi:10.1103/PhysRevB.108.125120, 2023; and Hammerath et al., arXiv:1707.06027, 2017)."]}, "run_times": {"this_property": ["r²SCAN single point with electric field gradients (32 atoms, 80 k-points, spin-polarised): 58 s on 16 vCPUs (Intel Xeon).", "r²SCAN single point (32 atoms, 80 k-points, spin-polarised): 74 s on 16 vCPUs (Intel Xeon).", "Together these used 35 vCPU-minutes."]}}